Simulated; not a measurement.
{"formula": "TlNbOBr4", "space_group": "C2", "property": "Pockels effect", "method": {"name": "r²SCAN perturbation theory for χ⁽²⁾, the Raman tensors and the Born charges, and r²SCAN+rVV10 finite displacements for the vibrations at Γ, in a clamped cell at 0 K and at low optical frequency", "program": "The DFT code, with our own scripts for combining those by Veithen, Gonze and Ghosez's formula", "known_error": "In our tests on three crystals whose gaps in r²SCAN are under 1.5 eV, CdSe's r was 0.9 times the measured one, GaAs's 1.4 times, and CuCl's had the wrong sign."}, "notes": ["r is in Voigt's notation, with x along a, y along b and z normal to both. Symmetry gives the entries that aren't listed, and all change sign in the inverted crystal.", "Each largest value is over all polarisations of the light and directions of the field. The field's sense, which isn't given, is the one that makes r positive, and its parts' signs follow that.", "A field E changes the refractive index n by −n³rE/2.", "The electrons' and the ions' parts are given for the six largest entries only.", "The tests that give the known error had no compound of Tl.", "The values leave out spin–orbit coupling.", "The remaining notes are on the crystal's structure and ground state.", "The gap of a halide in r²SCAN+rVV10 is typically 25 to 35% too narrow, by our tests."], "structure": {"cell": {"a": 13.062, "b": 3.97, "c": 7.656, "beta": 107.62}, "sites": [["Tl", "2a", 0, 0, 0], ["Nb", "2b", 0, 0.5547, 0.5], ["O", "2b", 0, 0.9997, 0.5], ["Br", "4c", 0.1421, 0.4896, 0.3358], ["Br", "4c", 0.1467, 0.4902, 0.8084]], "relaxed_in": "r²SCAN+rVV10", "starting_structure": "a calculated one from the Materials Project"}, "values": {"largest_r_pm_per_V": 10.9, "largest_n3r_pm_per_V": 130, "largest_n3r_over_the_permittivity_along_the_field_pm_per_V": 10.7, "of_the_largest_r": {"light_polarised": "at θ = 63° from z and φ = 102° from x", "field": "at θ = 54° from z and φ = 104° from x", "electrons_part_pm_per_V": 4.02, "ions_part_pm_per_V": 6.88, "clamped_permittivity_along_the_field": 15.7, "vibrations_that_give_most": [{"frequency_cm-1": 694, "part_pm_per_V": 3.5, "kinetic_energy": "89% on O and 11% on Nb"}, {"frequency_cm-1": 49, "part_pm_per_V": 1.28, "kinetic_energy": "66% on Tl and 29% on Br"}]}, "of_the_largest_n3r": {"light_polarised": "at θ = 51° from z and φ = 108° from x", "field": "at θ = 45° from z and φ = 110° from x", "refractive_index": 2.315, "r_pm_per_V": 10.5, "electrons_part_pm_per_V": 4.37, "ions_part_pm_per_V": 6.1, "vibrations_that_give_most": [{"frequency_cm-1": 694, "part_pm_per_V": 2.29, "kinetic_energy": "89% on O and 11% on Nb"}, {"frequency_cm-1": 49, "part_pm_per_V": 1.81, "kinetic_energy": "66% on Tl and 29% on Br"}]}, "of_the_largest_n3r_over_the_permittivity": {"light_polarised": "along b", "field": "along b", "refractive_index": 2.188, "r_pm_per_V": 10.4, "electrons_part_pm_per_V": 2.93, "ions_part_pm_per_V": 7.46, "clamped_permittivity_along_the_field": 10.2, "vibrations_that_give_most": [{"frequency_cm-1": 694, "part_pm_per_V": 5.52, "kinetic_energy": "89% on O and 11% on Nb"}, {"frequency_cm-1": 131, "part_pm_per_V": 1.29, "kinetic_energy": "51% on Nb and 43% on Br"}]}, "r_pm_per_V": {"r22": 10.4, "r43": 7.11, "r32": 2.85, "r12": 2.7, "r61": 2.5, "r63": -2.27, "r41": -1.78, "r52": -0.05}, "electrons_parts_pm_per_V": {"r22": 2.93, "r43": 3.2, "r32": 2.5, "r12": 1.28, "r61": 1.33, "r63": -0.61}, "ions_parts_pm_per_V": {"r22": 7.46, "r43": 3.91, "r32": 0.35, "r12": 1.42, "r61": 1.17, "r63": -1.66}, "refractive_indices_for_light_polarised": {"at θ = 71° from z and φ = 0° from x": 2.152, "along b": 2.188, "at θ = 19° from z and φ = 180° from x": 2.496}}, "ground_state": {"method": "r²SCAN+rVV10", "program": "dft", "energy_above_hull_meV_per_atom": 0, "magnetic_order": "none"}, "notes_on_the_results": {"notes": ["The electrons' response keeps r²SCAN's own gap, which is about 1.5 eV on its k-mesh, though a mesh can miss the band edges. The cell is clamped, as above its acoustic resonances, so the part that a piezoelectric strain adds is left out."]}, "run_times": {"this_property": ["r²SCAN DFPT Raman tensors and χ⁽²⁾ with their ground state (7 atoms, 108 k-points, 320-point k-mesh for the density and further k-points of its own for the field's response): 1.8 min on 16 vCPUs (AMD EPYC).", "r²SCAN+rVV10 finite-difference Γ-point phonons with their ground state (7 atoms, 80 k-points): 54 s on 16 vCPUs (AMD EPYC).", "r²SCAN DFPT permittivity and Born charges with their ground state (7 atoms, 80 k-points, further k-points of its own for the field's response): 17 s on 16 vCPUs (AMD EPYC).", "Together these used 48 vCPU-minutes."]}}